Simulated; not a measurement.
{"formula": "LaNi2Al3", "space_group": "Cmcm", "property": "dilute substitutional solute", "of": {"solute": "Ca"}, "method": {"name": "r²SCAN supercell, relaxed in a fixed cell and corrected for its strain", "program": "dft", "known_error": "In pure non-magnetic metals, plain r²SCAN missed 22 measured heats of solution by 0.13 eV on average and up to 0.5, 32 changes of volume by 0.6 Å³ and up to 3.8, with transition metals' the worst, and 18 bindings with a vacancy by 0.07 eV and up to 0.2, and all three heats at saturation were 0.3 to 0.7 eV too high; no compound was checked."}, "notes": ["One atom of Ca took the place of one of La or Al or Ni in a supercell of 48 atoms that repeats every 9.3 Å, and the atoms were relaxed in the fixed cell. Each of four unlike sites was calculated.", "An element's sites are numbered in the order in which the structure lists them."], "caution": "The crystal's structure or ground state is in some doubt; see the notes after the results.", "structure": {"cell": {"a": 10.213, "b": 7.765, "c": 5.098}, "sites": [["La", "4c", 0, 0.1499, 0.25], ["Ni", "8e", 0.3014, 0, 0], ["Al", "4c", 0, 0.5623, 0.25], ["Al", "8g", 0.1993, 0.7772, 0.25]], "relaxed_in": "r²SCAN", "starting_structure": "a measured one from the Crystallography Open Database"}, "values": {"replaces": "La", "heat_of_solution_from_its_element_eV": 0.0, "chemical_potential_of_the_replaced_atom_for_that_heat_from_its_element_eV": -0.64, "heat_of_solution_at_saturation_eV": 0.07, "change_of_volume_Å3_per_solute_atom": -1.5}, "ground_state": {"method": "r²SCAN", "program": "dft", "energy_above_hull_meV_per_atom": 0, "magnetic_order": "none"}, "notes_on_the_results": {"notes": ["Its heat of solution on La is 0.00 eV, counted from fcc Ca (space group Fm-3m). That is for the growth of the host that favours the solute most, with a chemical potential, counted from the element at 0 K, of −0.64 eV for La, in equilibrium with solid NiAl from the Materials Project and solid LaNi₂Al₅ from the Materials Project. The heat would be 1.75 eV on Al2, 1.96 eV on Al1 and 3.60 eV on Ni, in the growth that favours each. So those differences needn't be site preferences. The Ca prefers the site of La to that of Al2 by 2.13 eV where the host is grown poorest in La, the site of La to that of Al2 by 1.36 eV where it is poorest in Al, and the site of La to that of Al2 by 1.95 eV where it is poorest in Ni. At saturation the heat on La is 0.07 eV, with chemical potentials, counted from the elements at 0 K, of −0.02 eV for Ca and −0.59 eV for La, in equilibrium with solid NiAl from the Materials Project and solid CaNiAl₂ (structure by analogy). That heat depends on how stable solid CaNiAl₂ really is, for which only a predicted structure was used. The higher the heat at saturation, the less dissolves.", "With the Ca on La, relaxing moves the nearest atoms: 11 Al by 0.01 Å inwards on average; 2 La by 0.01 Å outwards; 8 Ni by under 0.01 Å. The Ca ends 0.08 Å off the site, and as nearest neighbours has 11 Al at 3.11 to 3.59 Å, 2 La at 3.51 Å and 8 Ni at 3.56 Å. By the cell's stress and the host's bulk modulus, each atom of Ca would shrink the crystal by 1.5 Å³, or 9% of a mean atom's volume. This state has no moments, and no run started with one on the solute.", "On Al2 the Ca would change the volume by +13.8 Å³, and has 4 Ni at 2.53 to 2.74 Å and 3 Al at 2.82 to 2.96 Å. On Al1 it would change the volume by +14.3 Å³, and has 4 Ni at 2.60 Å and 4 Al at 2.83 Å. On Ni it would change the volume by +26.5 Å³, and has 6 Al at 2.59 to 2.84 Å and 2 Ni at 2.62 Å.", "No site between the atoms was calculated. Each cell was relaxed again after the Ca had been pushed 0.3 Å off its place, so that no symmetry could hold it. That gained no more than 0.02 eV. A lower form may still have been missed. Zero-point motion and the entropy of vibrations are left out.", "The remaining notes are on the crystal's structure and ground state.", "Learned potentials relaxed some other structures of this formula and put them higher, and DFT didn't calculate them, so one may still be lower."]}, "run_times": {"this_property": ["Choice of a supercell: 2 s on 16 vCPUs (Intel Xeon).", "r²SCAN single point (12 atoms, 768 k-points): 36 s on 4 vCPUs (Intel Xeon 6975P-C).", "r²SCAN single point, 10 runs: from 12 s (12 atoms, 768 k-points) to 2.4 min (48 atoms, 192 k-points) on 16 vCPUs (AMD EPYC), summing to 11 min.", "r²SCAN relaxation in a fixed cell, 12 runs (48 atoms, 3×3×3 k-mesh): from 18 s (3 steps) to 60 s (5 steps) on 16 vCPUs, summing to 8.2 min.", "Together these used 5.2 vCPU-hours.", "Its runs, timed or not, include those on the perfect crystal, but not any shared ones behind its elements' energies and its competing phases."]}}